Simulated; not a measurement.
{"formula": "La3Co2B2N3", "space_group": "I4/mmm", "property": "Bader charges", "method": {"name": "r²SCAN, with Bader's analysis of the density", "program": "our DFT code", "known_error": "In our tests on over 100 crystals, our DFT code's and VASP's mean charges of an element differed by 0.01 e in the median, and by about 0.3 e at most, in perchlorates, where our DFT code's match a calculation with all the electrons."}, "notes": ["Sites are numbered by element in the order of the structure's list, and are given only where an element's atoms differ by 0.05 e or more.", "A Bader charge is not an oxidation state: in a salt it's usually smaller, and in an alloy it also counts how the atoms share the space.", "Our own script averages the atoms' charges, and gives any maximum of the density on a bond between two like atoms of a non-metal or metalloid to those atoms.", "Electrons between the atoms, as in an electride, count as an atom's unless the density has a maximum there.", "The remaining notes are on the crystal's structure and ground state.", "r²SCAN puts the magnetic metals Cr, Fe and Co too low in energy beside many of their compounds, so this crystal's energy above the hull may be too high."], "values": {"mean_charges_e": {"La": 1.75, "Co": -0.16, "B": 0.42, "N": -1.92}, "charges_of_unlike_sites_e": {"La1": 1.81, "La2": 1.73, "N1": -1.8, "N2": -1.99}, "mean_basin_volumes_Å3": {"La": 19.0, "Co": 11.9, "B": 6.6, "N": 15.1}}, "structure": {"cell": {"a": 3.725, "c": 20.061}, "sites": [["La", "2a", 0, 0, 0], ["La", "4e", 0, 0, 0.3674], ["Co", "4d", 0, 0.5, 0.25], ["B", "4e", 0, 0, 0.2011], ["N", "2b", 0, 0, 0.5], ["N", "4e", 0, 0, 0.1271]], "relaxed_in": "r²SCAN", "starting_structure": "a calculated one from the Alexandria database"}, "ground_state": {"method": "r²SCAN", "program": "our DFT code", "energy_above_hull_meV_per_atom": 23, "magnetic_order": "none"}, "run_times": {"this_property": ["Our DFT code, r²SCAN single point with Bader charges (10 atoms, 675 k-points): 29 s on 4 vCPUs (AMD EPYC)."]}}